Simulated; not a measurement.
{"formula": "C15H10Cl2O", "space_group": "P-1", "property": "point defect", "of": {"defect": "F on O's site"}, "method": {"name": "r²SCAN+rVV10 supercell at one k-point, searched from several starting structures in PBEsol, relaxed in VASP, given its energies by single points in our DFT code, corrected for its size, and set against HSE06's band edges", "program": "VASP 6.6.1 for the supercells' structures, with our DFT code for their energies, our DFT code for the band edges and the permittivity, and pydefect 0.10.1 for the correction", "known_error": "Twenty donors' levels were 0.15 eV from measured ones on average, but the seven deeper than 0.1 eV were 0.4 off and the worst 1.4; formation energies were 0.5 eV off for Schottky and Frenkel pairs, nearly all in halides, and a like calculation of neutral oxygen vacancies was 0.8 eV off. All those tests but the oxygen vacancies' had VASP's energies for the supercells, and not our DFT code's. The cells weren't relaxed again in our DFT code, which would usually change the energies only slightly. A capture's relaxation and emission peak are more sensitive to that."}, "notes": ["Charges from +1 to −1 were calculated, in a supercell of 112 atoms whose images lie 9.0 Å apart. There, at one mean-value k-point, away from Γ, VASP relaxed ten defect structures with PBEsol, and then, with r²SCAN+rVV10, the best at each charge that the defect held. A relaxation stops, often at its first step in the second functional, once it is predicted to gain under 4 meV more in the first or 8 meV in the second, and that gain is counted. One that runs out of steps may have up to 50 meV left. The size correction (after Kumagai and Oba) uses a static permittivity of 2.7 to 5.0 by axis.", "The remaining notes are on the crystal's structure and ground state.", "In a crystal of molecules, the gap in r²SCAN+rVV10 was typically 35 to 45% narrower than by G₀W₀ in our tests."], "caution": "Some of these results are doubtful; see the notes after them.", "values": {"host_band_gap_eV": 2.96, "stable_charges": [1, 0], "further_charges_may_be_stable": true, "transition_levels": [{"charges": "+1/0", "above_valence_band_eV": 1.09, "below_conduction_band_eV": 1.87}], "formation_energy_with_fermi_level_at_valence_band_top_eV": {"+1": -1.15, "0": -0.06, "-1": 3.54}, "formation_energy_with_fermi_level_in_mid_gap_eV": -0.06, "growth_for_these_energies": {"chemical_potentials_from_elements_at_0_K_eV": {"F": -3.04, "O": -2.94}, "in_equilibrium_with": ["the phases into which the crystal would decompose, in its place", "elemental C", "solid CH₄ from the Materials Project", "solid HCl from the Materials Project", "solid (H₃O)Cl from the Materials Project", "solid HF from our own calculations"]}, "unpaired_electrons": {"+1": 0, "0": 1}, "capture_of_a_carrier": {"charge_before": 1, "captures": "electron", "zero_phonon_line_eV": 1.87, "relaxation_energy_eV": 0.14, "mean_phonon_energy_meV": 81, "huang_rhys_factor": null, "classical_barrier_to_nonradiative_capture_eV": null, "emission_peak_if_radiative_eV": 1.72, "emission_width_at_300_K_eV": 0.26}}, "structure": {"cell": {"a": 5.83, "b": 7.149, "c": 14.552, "alpha": 102, "beta": 95.1, "gamma": 93.11}, "sites": [["C", "2i", -0.0008, 0.206, 0.4623], ["C", "2i", 0.0163, 0.0714, 0.2918], ["C", "2i", 0.0684, 0.6373, 0.3773], ["C", "2i", 0.0838, 0.0309, 0.7951], ["C", "2i", 0.1025, 0.519, 0.2084], ["C", "2i", 0.114, 0.903, 0.6309], ["C", "2i", 0.152, 0.7069, 0.4679], ["C", "2i", 0.1977, 0.5436, 0.3025], ["C", "2i", 0.2217, 0.4368, 0.1338], ["C", "2i", 0.3099, 0.1116, 0.8071], ["C", "2i", 0.3416, 0.9827, 0.642], ["C", "2i", 0.4161, 0.477, 0.3202], ["C", "2i", 0.4365, 0.0878, 0.7297], ["C", "2i", 0.4381, 0.3744, 0.1539], ["C", "2i", 0.465, 0.6089, 0.7535], ["H", "2i", 0.0666, 0.4318, 0.8063], ["H", "2i", 0.1118, 0.3432, 0.6426], ["H", "2i", 0.1476, 0.4189, 0.0614], ["H", "2i", 0.1921, 0.134, 0.3009], ["H", "2i", 0.3332, 0.7016, 0.491], ["H", "2i", 0.2988, 0.664, 0.7401], ["H", "2i", 0.3849, 0.1904, 0.8759], ["H", "2i", 0.3884, 0.8485, 0.2614], ["H", "2i", 0.445, 0.9654, 0.583], ["H", "2i", 0.4928, 0.4909, 0.3922], ["O", "2i", 0.2112, 0.222, 0.4779], ["Cl", "2i", 0.0729, 0.9393, 0.1074], ["Cl", "2i", 0.4094, 0.7295, 0.9381]], "relaxed_in": "r²SCAN+rVV10", "starting_structure": "a measured one from the Crystallography Open Database"}, "ground_state": {"method": "r²SCAN+rVV10", "program": "our DFT code", "energy_above_hull_meV_per_atom": 218, "magnetic_order": "none"}, "notes_on_the_results": {"notes": ["Aligned by the mean electrostatic potential, HSE06's valence-band top lies 0.33 eV below r²SCAN+rVV10's, and its conduction-band bottom 0.37 eV above r²SCAN+rVV10's, whose gap is 2.26 eV with the supercell's settings. Unless it is said below, a deep level stays put while those edges move, so its depth changes by that edge's shift.", "The formation energies and levels are from single points in our DFT code with r²SCAN+rVV10, at the same k-point, on the structures that VASP relaxed: the perfect cell's and the defect's at charges of +1, 0 and −1. The elements' energies are our DFT code's too, as the chemical potentials are. The structures, the spins, the orbitals that decide which states count and the relaxation that follows a capture are VASP's. So are r²SCAN's own gap and band edges above.", "At a charge of +1, it has 1 C at 1.35 Å, where O had 1 C at 1.23 Å. At a charge of 0, with one unpaired electron and 41% of the atoms' spin on three C, it has 1 C at 1.38 Å, where O had 1 C at 1.23 Å.", "By these energies the crystal can't form from Cl₂, H₂ and O₂ at 1000 K and 1 bar (−1.20 eV for Cl, −0.71 eV for H and −1.10 eV for O), so, of the growths that its competing phases allow, the one that needs the least of those gases is taken, whether or not it is the best. These energies put the crystal 218 meV per atom above its competing phases of other formulas, so it is taken as level with them, which narrows the chemical potentials' range or fixes them.", "At a charge of +1 the defect can capture an electron from the conduction-band bottom, which frees 1.87 eV. The atoms then move, by 1.5 amu^½ Å in mass-weighted distance, and give 0.14 eV to phonons, so the emission peaks at 1.72 eV. Of that relaxation, 0.04 eV is the correction for the cell's size, mostly for the ions' polarisation beyond it. The motion and its forces are only those within the cell. By the forces that set off that motion, the phonons' mean energy is 81 meV. That makes the band 0.25 eV wide at half its height in the cold, and 0.26 eV at 300 K. The classical barrier to capture and the Huang–Rhys factor are too sensitive to the small forces that were left on the initial structure to be given. Any error in HSE06's gap passes into these energies. Stiff modes rule the phonons' mean energy, and far softer ones the atoms' motion, so a Huang–Rhys factor made from that energy couldn't be trusted. In our tests in GaN, this method's emission peaks were 0.15 to 0.9 eV too low.", "At a charge of −1 the extra electrons spread widely from each of the search's usual starting structures that settled in PBEsol, whose conduction band lies too low. So three distorted starting structures were relaxed again at a k-point where that band lies 0.07 eV higher. None gave a settled structure with those electrons localised in the gap. A DX centre isn't ruled out.", "With the Fermi level less than 1.15 eV above the valence-band top its energy is below zero, so it would form until it had pushed the Fermi level back. No growth is in equilibrium with so unstable a crystal. Its own atoms' chemical potentials are on average 0.22 eV higher than those that are used, and one element's may be many times that, which would shift the formation energies, but not the levels. When neutral it costs about nothing, so it mixes freely with the host.", "At a charge of −1, where it isn't stable, the last carriers may be the band's own, which only so small a cell holds near the defect. Only the nearest neighbours are listed, so longer bonds may be left out. HSE06 often makes so wide a gap too narrow, by a few tenths of an eV or, in the widest, by over 2 eV, so levels may lie further from one edge or both than is given, and one just inside the true gap may be missed. The edges' error also passes into the formation energies of charged states, and of those with a shallow or localised carrier."]}, "run_times": {"this_property": ["Our DFT code, r²SCAN single point, 2 runs (56 atoms): 6 s (24 k-points) and 15 s (72 k-points) on 16 vCPUs (AMD EPYC).", "Our DFT code, r²SCAN single point with band energies, 3 runs (56 atoms): from 8 s (24 k-points, bands at 22 k-points) to 24 s (24 k-points, bands at 54 k-points) on 16 vCPUs, summing to 49 s.", "Our DFT code, HSE06 single point with band energies (56 atoms, 24 k-points, bands at 2 k-points): 7.2 min on 32 vCPUs (Intel Xeon).", "Our DFT code, r²SCAN DFPT Γ-point phonons, permittivity and Born charges with their ground state (56 atoms, 32 k-points, further k-points of its own for the field's response): 6.3 min on 16 vCPUs (Intel Xeon).", "pydefect, finite-size charge corrections, 10 runs: 3 to 5 s each on 4 vCPUs (Intel Xeon), summing to 39 s.", "Our DFT code, r²SCAN+rVV10 single point, 4 runs (112 atoms, 1 k-point): from 17 s (charged cell) to 38 s (spin-polarised) on 4 vCPUs (Intel Xeon), summing to 97 s.", "Our DFT code, r²SCAN+rVV10 single point with band energies (56 atoms, 32 k-points, bands at 4 k-points): 71 s on 4 vCPUs (Intel Xeon).", "Its runs, timed or not, include those on the perfect crystal, and any on an element, but not those behind its hull of competing phases."]}}